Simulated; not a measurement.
{"series": "Sb on P in InP", "what_changes": "the dopant's concentration, and with it the shape of its ordered array", "about": "These values are gathered from the members' own records, and the series may have further members that aren't given here. A pair of members is compared in the methods that have both. The methods disagree on it if two put it in opposite orders, each by more than any stated margin, and it's otherwise too close to tell if one is within that margin. Signs are counted likewise. A percentage is null where the mean size is within the margin. Agreement between methods doesn't show that they're right.", "quantities": [{"quantity": "free electrons for each dopant, with holes negative", "methods_and_checks": ["Plane-wave PAW calculations in VASP 6.6.1 (our patched build) of ordered supercells with the undoped lattice, on r²SCAN's structures (with rVV10 in a layered host), with no spin–orbit coupling. Our own script unfolds their bands onto the host's."], "members": [{"member": "1.56% of the P sites (3.1×10²⁰ cm⁻³)", "r²SCAN": 0.0, "TASK": 0.0, "LAK": 0.0}, {"member": "3.12% of the P sites (6.1×10²⁰ cm⁻³)", "HSE06": 0.0, "r²SCAN": 0.0, "TASK": 0.0, "LAK": 0.0}, {"member": "6.25% of the P sites (1.2×10²¹ cm⁻³)", "HSE06": 0.0, "r²SCAN": 0.0, "TASK": 0.0, "LAK": 0.0}], "agreement": {"margin": 0.15, "all methods": {"on_each_member's_sign": {"agree": 0, "disagree": 0, "too_close_to_tell": 3}, "on_each_pair's_order": {"agree": 0, "disagree": 0, "too_close_to_tell": 3}}, "TASK against r²SCAN": {"on_each_member's_sign": {"agree": 0, "disagree": 0, "too_close_to_tell": 3}, "on_each_pair's_order": {"agree": 0, "disagree": 0, "too_close_to_tell": 3}, "mean_difference": 0.0, "mean_absolute_difference_as_percent_of_the_mean_size": null, "mean_absolute_difference_in_changes_between_members_as_percent_of_their_mean_size": null}, "LAK against r²SCAN": {"on_each_member's_sign": {"agree": 0, "disagree": 0, "too_close_to_tell": 3}, "on_each_pair's_order": {"agree": 0, "disagree": 0, "too_close_to_tell": 3}, "mean_difference": 0.0, "mean_absolute_difference_as_percent_of_the_mean_size": null, "mean_absolute_difference_in_changes_between_members_as_percent_of_their_mean_size": null}, "HSE06 against r²SCAN": {"on_each_member's_sign": {"agree": 0, "disagree": 0, "too_close_to_tell": 2}, "on_each_pair's_order": {"agree": 0, "disagree": 0, "too_close_to_tell": 1}, "mean_difference": 0.0, "mean_absolute_difference_as_percent_of_the_mean_size": null, "mean_absolute_difference_in_changes_between_members_as_percent_of_their_mean_size": null}}}, {"quantity": "the gap between the cell's own filled and empty bands, at the undoped lattice, in eV", "methods_and_checks": ["Plane-wave PAW calculations in VASP 6.6.1 (our patched build) of ordered supercells with the undoped lattice, on r²SCAN's structures (with rVV10 in a layered host), with no spin–orbit coupling. Our own script unfolds their bands onto the host's. It's over the k-points that were run, and counts the dopant's own bands. It's negative where they overlap, and isn't given where the carriers are clearly free or a band is partly filled. "], "members": [{"member": "1.56% of the P sites (3.1×10²⁰ cm⁻³)", "r²SCAN": 1.053, "TASK": 1.783, "LAK": 1.564}, {"member": "3.12% of the P sites (6.1×10²⁰ cm⁻³)", "HSE06": 1.355, "r²SCAN": 1.042, "TASK": 1.762, "LAK": 1.546}, {"member": "6.25% of the P sites (1.2×10²¹ cm⁻³)", "HSE06": 1.332, "r²SCAN": 1.026, "TASK": 1.734, "LAK": 1.517}], "agreement": {"margin": 0.01, "all methods": {"on_each_member's_sign": {"agree": 3, "disagree": 0}, "on_each_pair's_order": {"agree": 3, "disagree": 0}}, "TASK against r²SCAN": {"on_each_member's_sign": {"agree": 3, "disagree": 0}, "on_each_pair's_order": {"agree": 3, "disagree": 0}, "mean_difference": 0.719, "mean_absolute_difference_as_percent_of_the_mean_size": 69.1, "mean_absolute_difference_in_changes_between_members_as_percent_of_their_mean_size": 81.5}, "LAK against r²SCAN": {"on_each_member's_sign": {"agree": 3, "disagree": 0}, "on_each_pair's_order": {"agree": 3, "disagree": 0}, "mean_difference": 0.502, "mean_absolute_difference_as_percent_of_the_mean_size": 48.3, "mean_absolute_difference_in_changes_between_members_as_percent_of_their_mean_size": 74.1}, "HSE06 against r²SCAN": {"on_each_member's_sign": {"agree": 2, "disagree": 0}, "on_each_pair's_order": {"agree": 1, "disagree": 0}, "mean_difference": 0.309, "mean_absolute_difference_as_percent_of_the_mean_size": 29.9, "mean_absolute_difference_in_changes_between_members_as_percent_of_their_mean_size": 43.7}}}, {"quantity": "the change in the gap between the host's band edges, at the undoped lattice, in eV", "methods_and_checks": ["Plane-wave PAW calculations in VASP 6.6.1 (our patched build) of ordered supercells with the undoped lattice, on r²SCAN's structures (with rVV10 in a layered host), with no spin–orbit coupling. Our own script unfolds their bands onto the host's. None of these functionals has the carriers' dynamical screening, which narrows a real doped crystal's gap, and only the hybrid has part of their exchange. The gap's narrowing by carriers missed our check: for Si in β-Ga₂O₃ and Zn in GaAs, HSE06 gave only about 12% of that inferred from measurements, and the meta-GGAs about 5%. For 11 isovalent dopants in tetrahedral hosts and In₂O₃, HSE06's change of gap, with the lattice free, always had the measured sign, and a median error of 0.02 eV, or 18% (15 to 34% in the meta-GGAs). It missed our check on the differences between one host's dopants. The array's shape matters. For 147 dopants in two shapes of cell, scaled to one concentration, r²SCAN's change of gap differed by a median of 0.012 eV (28% of it), and for one in ten by over 0.04 eV, or more than its own size. The edges are the host's own, at Γ and at Γ, and each is the mean of any states that the dopant splits, at one k-point of the cell. Its own states, a split-off one or another valley may lie further into the gap."], "members": [{"member": "1.56% of the P sites (3.1×10²⁰ cm⁻³)", "r²SCAN": -0.023, "TASK": -0.032, "LAK": -0.034}, {"member": "3.12% of the P sites (6.1×10²⁰ cm⁻³)", "HSE06": -0.038, "r²SCAN": -0.035, "TASK": -0.053, "LAK": -0.052}, {"member": "6.25% of the P sites (1.2×10²¹ cm⁻³)", "HSE06": -0.057, "r²SCAN": -0.051, "TASK": -0.08, "LAK": -0.082}], "agreement": {"margin": 0.01, "all methods": {"on_each_member's_sign": {"agree": 3, "disagree": 0}, "on_each_pair's_order": {"agree": 3, "disagree": 0}}, "TASK against r²SCAN": {"on_each_member's_sign": {"agree": 3, "disagree": 0}, "on_each_pair's_order": {"agree": 3, "disagree": 0}, "mean_difference": -0.0187, "mean_absolute_difference_as_percent_of_the_mean_size": 51.4, "mean_absolute_difference_in_changes_between_members_as_percent_of_their_mean_size": 71.4}, "LAK against r²SCAN": {"on_each_member's_sign": {"agree": 3, "disagree": 0}, "on_each_pair's_order": {"agree": 3, "disagree": 0}, "mean_difference": -0.0197, "mean_absolute_difference_as_percent_of_the_mean_size": 54.1, "mean_absolute_difference_in_changes_between_members_as_percent_of_their_mean_size": 71.4}, "HSE06 against r²SCAN": {"on_each_member's_sign": {"agree": 2, "disagree": 0}, "on_each_pair's_order": {"agree": 1, "disagree": 0}, "mean_difference": -0.0045, "mean_absolute_difference_as_percent_of_the_mean_size": 10.5, "mean_absolute_difference_in_changes_between_members_as_percent_of_their_mean_size": 18.8}}}, {"quantity": "the change in the gap once the lattice is free, in eV", "methods_and_checks": ["Plane-wave PAW calculations in VASP 6.6.1 (our patched build) of ordered supercells with the undoped lattice, on r²SCAN's structures (with rVV10 in a layered host), with no spin–orbit coupling. Our own script unfolds their bands onto the host's. None of these functionals has the carriers' dynamical screening, which narrows a real doped crystal's gap, and only the hybrid has part of their exchange. The gap's narrowing by carriers missed our check: for Si in β-Ga₂O₃ and Zn in GaAs, HSE06 gave only about 12% of that inferred from measurements, and the meta-GGAs about 5%. For 11 isovalent dopants in tetrahedral hosts and In₂O₃, HSE06's change of gap, with the lattice free, always had the measured sign, and a median error of 0.02 eV, or 18% (15 to 34% in the meta-GGAs). It missed our check on the differences between one host's dopants. The array's shape matters. For 147 dopants in two shapes of cell, scaled to one concentration, r²SCAN's change of gap differed by a median of 0.012 eV (28% of it), and for one in ten by over 0.04 eV, or more than its own size. The edges are the host's own, at Γ and at Γ, and each is the mean of any states that the dopant splits, at one k-point of the cell. Its own states, a split-off one or another valley may lie further into the gap. To that is added the undoped host's change of gap, in r²SCAN, under the strain that would free the doped cell."], "members": [{"member": "1.56% of the P sites (3.1×10²⁰ cm⁻³)", "r²SCAN": -0.052, "TASK": -0.061, "LAK": -0.063}, {"member": "3.12% of the P sites (6.1×10²⁰ cm⁻³)", "HSE06": -0.096, "r²SCAN": -0.092, "TASK": -0.11, "LAK": -0.11}, {"member": "6.25% of the P sites (1.2×10²¹ cm⁻³)", "HSE06": -0.172, "r²SCAN": -0.166, "TASK": -0.196, "LAK": -0.197}], "agreement": {"margin": 0.01, "all methods": {"on_each_member's_sign": {"agree": 3, "disagree": 0}, "on_each_pair's_order": {"agree": 3, "disagree": 0}}, "TASK against r²SCAN": {"on_each_member's_sign": {"agree": 3, "disagree": 0}, "on_each_pair's_order": {"agree": 3, "disagree": 0}, "mean_difference": -0.019, "mean_absolute_difference_as_percent_of_the_mean_size": 18.4, "mean_absolute_difference_in_changes_between_members_as_percent_of_their_mean_size": 18.4}, "LAK against r²SCAN": {"on_each_member's_sign": {"agree": 3, "disagree": 0}, "on_each_pair's_order": {"agree": 3, "disagree": 0}, "mean_difference": -0.02, "mean_absolute_difference_as_percent_of_the_mean_size": 19.4, "mean_absolute_difference_in_changes_between_members_as_percent_of_their_mean_size": 17.5}, "HSE06 against r²SCAN": {"on_each_member's_sign": {"agree": 2, "disagree": 0}, "on_each_pair's_order": {"agree": 1, "disagree": 0}, "mean_difference": -0.005, "mean_absolute_difference_as_percent_of_the_mean_size": 3.9, "mean_absolute_difference_in_changes_between_members_as_percent_of_their_mean_size": 2.7}}}, {"quantity": "the lattice's mean linear strain over the dopants' density, in Å³", "methods_and_checks": ["r²SCAN in VASP 6.6.1 (our patched build): the stress of an ordered supercell, relaxed at the undoped lattice, over the host's stiffness. Against measured lattices, for 17 dopants in Si, Ge, diamond, GaAs, GaSb and two oxides, the median error in the strain over the dopants' density was 0.25 Å³, or 9%, with every sign right, which passed our check. In those oxides, Nb's in SrTiO₃ was 1% too large, and Sn's in In₂O₃ 37% too small. It has no layered host."], "members": [{"member": "1.56% of the P sites (3.1×10²⁰ cm⁻³)", "r²SCAN": 5.4}, {"member": "3.12% of the P sites (6.1×10²⁰ cm⁻³)", "r²SCAN": 5.37}, {"member": "6.25% of the P sites (1.2×10²¹ cm⁻³)", "r²SCAN": 5.37}]}]}